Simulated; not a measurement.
{"formula": "MnWO4", "space_group": "I-4m2", "property": "magnetic ground state among collinear orders", "method": {"name": "r²SCAN+U (U = 1.7 eV on Mn and 3 eV on W)", "program": "dft", "known_error": "On oxides and halides with a U in our tests, it told rightly whether a magnet has a net moment or is an antiferromagnet in 158 of 184, missed measured ordered moments by 0.3 μB on average, and gave an order to 10 of 11 that really have none. Its competing phases and elements may have used any of our builds. Put on one zero, their energies agreed within 0.13 meV per atom in nine of ten, but about one magnetic run in fifty ended in another state."}, "notes": ["The moments are spins alone, and a site's is that within a sphere whose radius is about 0.4 of its atom's shortest bond.", "The values with spin–orbit coupling rest on a further run, with no atom moved and the spins started along c. All the others leave it out."], "caution": "Some of these results are doubtful; see the notes after them.", "values": {"magnetic_order": "antiferromagnetic", "kind_of_order_is_decided_in_this_method": true, "net_moment_μB_per_formula_unit": 0.0, "site_moments_μB": {"Mn": [4.14, -4.14]}, "with_spin_orbit": {"sizes_of_spin_moments_μB": {"Mn": 4.14}}, "without_it_on_the_same_k_points": {"sizes_of_spin_moments_μB": {"Mn": 4.14}}, "list_of_orders": [{"order": "the ground state's order (spins opposed in all of the Mn–Mn pairs at 3.82 Å and half at 6.13 Å)", "energy_meV_per_magnetic_atom": -9.4}, {"order": "spins opposed in half of the Mn–Mn pairs at 3.82 Å and half at 6.13 Å", "energy_meV_per_magnetic_atom": -5.0}, {"order": "spins opposed in none of the Mn–Mn pairs at 3.82 Å and all at 6.13 Å", "energy_meV_per_magnetic_atom": -0.7}, {"order": "parallel spins", "energy_meV_per_magnetic_atom": 0}]}, "structure": {"cell": {"a": 3.816, "c": 11.004}, "sites": [["Mn", "2a", 0, 0, 0], ["W", "2c", 0, 0.5, 0.25], ["O", "4e", 0, 0, 0.2393], ["O", "4f", 0, 0.5, 0.0778]], "relaxed_in": "r²SCAN+U (U = 1.7 eV on Mn and 3 eV on W)", "starting_structure": "a calculated one from the Alexandria database"}, "ground_state": {"method": "r²SCAN+U", "program": "dft", "energy_above_hull_meV_per_atom": 123}, "notes_on_the_results": {"notes": ["By their coarse meshes of k-points, the list's energies can be several meV off.", "The crystal lies 123 meV per atom above another structure of this formula, a measured one (COD 9013908) in space group P2/c.", "Spins are opposed in all of the Mn–Mn pairs at 3.82 Å and in none at 5.40 Å. The spins form alternating (110) layers, 2.7 Å apart.", "This is the lowest state found from four collinear starts. The list's distances and energies, per Mn, are from rougher runs with fewer k-points, on the structure relaxed from parallel spins. With the full k-points, and relaxed only where that promised a gain, this state lies 9.4 meV per Mn below parallel spins. Relaxing this order promised next to no gain, so its structure is the one to which the parallel start relaxed.", "The electrons with a U may settle in several states, and this is the lowest that a search found in this cell.", "The crystal comes out as a metal with its U, which suits insulators: a U favours moments, and an order of charges or orbitals that would open a gap can be missed."]}}